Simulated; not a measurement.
{"conductor": "Mo (bcc)", "boundary": "Σ9 (221)[1-10] symmetric tilt boundary", "disorientation_deg": 38.9, "guest": "N", "series": ["The resistance that guests add to the Σ9 (221)[1-10] symmetric tilt boundary of Mo (bcc)", "The resistance that N adds to conductors' grain boundaries"], "method": "Landauer transmission at zero bias between two semi-infinite perfect crystals, from plane-wave PAW DFT in our DFT code, in r²SCAN, PBEsol and LAK (the meta-GGA of Lebeda, Aschebrock and Kümmel), all on one structure. The junction's potential comes from a slab of 96 atoms, with about 15 Å or more of each crystal, k-points that span 38 Å or more, a Gaussian smearing of 0.1 eV and no search for lower electronic states. Each crystal's potential comes from a bulk run of its own. The plane waves fade out smoothly around 510 eV in r²SCAN, 480 eV in PBEsol and 570 eV in LAK. The conductance per area, G, is averaged over the electrons' energies at 300 K, with the atoms at rest, and is summed over 861 inequivalent k-points in r²SCAN, which the program refined. With G₁ and G₂ the perfect crystals' ballistic conductances, the specific resistance is 1/G − (1/G₁ + 1/G₂)/2, a formula that takes the arriving electrons' directions to be randomised. 1 fΩ m² is 10⁻¹⁵ Ω m². Those sizes and methods are of the cell with 3.36 guests per nm². The clean boundary has the same cutoffs, in its own repeat.", "structure_found_by": "The clean boundary is flat, ordered and at 0 K. 2,427 trials on interatomic potentials, ranked by the learned potential PET-MAD, proposed its forms. r²SCAN relaxed the best in a periodic bicrystal, whose boundaries are about 13 Å apart, and this is the lowest that ended soundly, or the simplest that ties with it. It was then set between two perfect crystals at r²SCAN's lattice, which were held at the offset of that bicrystal's grains, and r²SCAN relaxed the 20 Å between them again, in a slab with about 7 Å or more of each. At 1.12 guests per nm², a learned potential proposed the guest's sites, r²SCAN relaxed 7 of them, and the lowest sound one was taken. Each denser cell starts from that site in a smaller repeat, with no new search, so it needn't be the lowest form at its coverage, and whether it would form wasn't calculated. Every cell was relaxed as a bicrystal with guests at one of its two boundaries, whose grains could part and slide, and then between perfect crystals as the clean one was. The guests are an ordered array, and not a random one. The dilute guest had no moment over 0.1 μB, so no cell has spin.", "tests": "On 15 ordered grain boundaries in 11 conductors, 25 Å of each crystal in the slab changed the resistance by at most 0.5%. Relaxing a region about 10 Å thicker around each of those boundaries changed its resistance by at most 2%. As a second code, SIESTA with TBtrans repeated 200 of our smaller ordered boundaries in PBEsol, on the same structures and by the same formula. Of those, 95 had a guest, and 183 were drawn at random. It gave no result on 2 more. Our DFT code's whole resistance differed from SIESTA's by a median 1.3%, and by at most 20%. In seven null tests, in which the guest was the host's own atom in a shaken supercell, the resistance came within 1.5% of the clean boundary's, and our margin for a real change is twice that. Without the refined run, what the guests add in the main method moved by a median 0.2% of the clean boundary's resistance, and by at most 3%, in 51 cells of 19 cases. A null test at copper's coherent twin was then 3.6% off, so without that run the margin is 7% at a boundary that reflects under a tenth.", "lab_check": "We found no usable measurement of what a known amount of an impurity adds to a boundary's resistance. On elemental metals' clean boundaries this method missed its lab check, as in earlier studies, since real polycrystals resisted up to several times as much.", "the_dilute_site": {"about": "In r²SCAN, PBEsol and RPBE, on r²SCAN's structures, scaled to each method's lattice, at a fixed length and at 0 K. A negative energy favours the boundary over the guest's lowest site in the bulk. In 20 tests, twice the area moved such an energy by about 0.04 eV on average (3 to 6% of the mean size), and by 0.2 eV at most. The lab check above isn't of these energies.", "sort": "an added atom", "distance_from_the_boundary's_plane_A": 0.75, "segregation_energy_eV": {"r²SCAN": -2.38, "PBEsol": -2.35, "RPBE": -2.21}}, "by_coverage": [{"guests_per_nm2": 1.12, "guests'_spacing_along_their_rows_and_between_those_A": [9.5, 9.4], "doubts": ["Some of these results are doubtful; see the notes after them."], "results": {"r²SCAN": {"specific_resistance_fOhm_m2": 0.918, "conductance_per_fOhm_m2": 0.5702, "perfect_crystal's_ballistic_conductance_per_fOhm_m2": 1.2, "percent_of_channels_reflected": 52.3, "program's_estimate_of_the_k_sum's_error_in_the_conductance_percent": 0.8}, "PBEsol": {"specific_resistance_fOhm_m2": 0.863, "conductance_per_fOhm_m2": 0.5986, "perfect_crystal's_ballistic_conductance_per_fOhm_m2": 1.24, "percent_of_channels_reflected": 51.6, "program's_estimate_of_the_k_sum's_error_in_the_conductance_percent": 0.8}, "LAK": {"specific_resistance_fOhm_m2": 0.986, "conductance_per_fOhm_m2": 0.5391, "perfect_crystal's_ballistic_conductance_per_fOhm_m2": 1.15, "percent_of_channels_reflected": 53.2, "program's_estimate_of_the_k_sum's_error_in_the_conductance_percent": 0.9}}, "clean_boundary's_specific_resistance_fOhm_m2": {"r²SCAN": 0.894, "PBEsol": 0.846, "LAK": 0.944}, "added_resistance_fOhm_m2": {"r²SCAN": 0.025, "PBEsol": 0.017, "LAK": 0.042}, "added_as_percent_of_the_clean": {"r²SCAN": 3, "PBEsol": 2, "LAK": 4}, "agreement": "The change is within our margin of 3% in some of the methods.", "in_r²SCAN": {"guest's_neighbours_within_1.25_times_its_shortest_bonds_A": {"Mo": [2.02, 2.04, 2.06, 2.09, 2.09]}, "widening_over_the_clean_boundary_A": 0.05, "grains'_slide_from_the_start_A": 0.02, "largest_change_in_a_distance_under_3.5_A_from_the_start_A": 0.02, "guest's_Bader_charge_e": -1.44}, "notes_on_the_results": {"doubts": ["In r²SCAN and PBEsol and LAK this cell or the clean one lacks the second, refined self-consistent run, so their difference is less sure."]}}, {"guests_per_nm2": 3.36, "guests'_spacing_along_their_rows_and_between_those_A": [4.5, 6.7], "doubts": ["Some of these results are doubtful; see the notes after them."], "results": {"r²SCAN": {"specific_resistance_fOhm_m2": 1.13, "conductance_per_fOhm_m2": 0.509, "perfect_crystal's_ballistic_conductance_per_fOhm_m2": 1.2, "percent_of_channels_reflected": 57.5, "program's_estimate_of_the_k_sum's_error_in_the_conductance_percent": 0.8}, "PBEsol": {"specific_resistance_fOhm_m2": 1.07, "conductance_per_fOhm_m2": 0.5323, "perfect_crystal's_ballistic_conductance_per_fOhm_m2": 1.24, "percent_of_channels_reflected": 57.0, "program's_estimate_of_the_k_sum's_error_in_the_conductance_percent": 0.8}, "LAK": {"specific_resistance_fOhm_m2": 1.21, "conductance_per_fOhm_m2": 0.4802, "perfect_crystal's_ballistic_conductance_per_fOhm_m2": 1.15, "percent_of_channels_reflected": 58.2, "program's_estimate_of_the_k_sum's_error_in_the_conductance_percent": 0.8}}, "clean_boundary's_specific_resistance_fOhm_m2": {"r²SCAN": 0.894, "PBEsol": 0.846, "LAK": 0.944}, "added_resistance_fOhm_m2": {"r²SCAN": 0.236, "PBEsol": 0.224, "LAK": 0.269}, "added_as_percent_of_the_clean": {"r²SCAN": 26, "PBEsol": 26, "LAK": 28}, "agreement": "All 3 methods with a value have it raise the resistance, by 26% to 28%.", "in_r²SCAN": {"guest's_neighbours_within_1.25_times_its_shortest_bonds_A": {"Mo": [1.99, 2.02, 2.03, 2.23, 2.23]}, "widening_over_the_clean_boundary_A": 0.17, "grains'_slide_from_the_start_A": 0.01, "largest_change_in_a_distance_under_3.5_A_from_the_start_A": 0.17, "guest's_Bader_charge_e": -1.45}, "notes_on_the_results": {"doubts": ["In r²SCAN and PBEsol and LAK this cell or the clean one lacks the second, refined self-consistent run, so their difference is less sure.", "In the transmission's longer slab r²SCAN leaves a force of 0.12 eV/Å on a relaxed atom."]}}], "the_boundary": {"about": "In r²SCAN, for the clean boundary in the periodic bicrystal. A bond joins atoms within 3.8 Å. An atom is disturbed if its neighbours lie, as a root mean square, over a tenth of the shortest bond from their places in either grain.", "lattice_constants_A": [3.151, 3.151, 3.151], "energy_J_m2": 2.258, "excess_volume_A3_per_A2": 0.25, "repeat's_area_A2": 29.8, "the_boundary's_plane_is": "no mirror or glide plane", "disturbed_atoms_per_nm2": 33.6, "net_bonds_missing_per_nm2": 13.4, "shortest_distances_A": {"bicrystal": {"Mo–Mo": 2.41}, "bulk": {"Mo–Mo": 2.73}}}, "structure_at_3.36_guests_per_nm2": {"guest's_place_among_the_atoms_between_counted_from_0": 17, "repeat_in_the_plane_A": [[4.4559, 0.0, 0.0], [2.2279, 6.6838, 0.0]], "lower_crystal": {"fills_the_heights_below_A": 3.025, "vectors_A": [[-4.4559, 0.0, 0.0], [-2.2279, -6.6838, 0.0], [-2.2279, -1.4853, 0.5251]], "atoms_A": [["Mo", 2.229, 1.361, 6.438]]}, "atoms_between_A": [["Mo", 4.456, 3.588, 3.286], ["Mo", 2.229, 2.111, 3.813], ["Mo", 4.456, 0.624, 4.336], ["Mo", 4.456, 5.826, 4.855], ["Mo", 2.229, 4.343, 5.379], ["Mo", 4.456, 2.858, 5.914], ["Mo", 2.229, 1.365, 6.426], ["Mo", 2.229, 6.558, 6.96], ["Mo", 4.456, 5.078, 7.489], ["Mo", 2.229, 3.594, 8.007], ["Mo", 4.456, 2.098, 8.513], ["Mo", 2.229, 0.593, 9.056], ["Mo", 2.229, 5.841, 9.618], ["Mo", 4.457, 4.325, 10.178], ["Mo", 2.229, 2.773, 10.544], ["Mo", 4.457, 1.44, 11.063], ["Mo", 2.229, 0.01, 11.875], ["N", 4.457, 4.724, 12.169], ["Mo", 2.229, 4.837, 12.183], ["Mo", 4.457, 0.827, 13.444], ["Mo", 2.229, 2.307, 13.587], ["Mo", 4.457, 3.898, 14.012], ["Mo", 2.228, 5.298, 14.822], ["Mo", 2.229, 0.103, 15.288], ["Mo", 4.456, 1.629, 15.829], ["Mo", 2.229, 3.098, 16.263], ["Mo", 4.456, 4.578, 16.83], ["Mo", 2.229, 6.057, 17.387], ["Mo", 2.229, 0.866, 17.89], ["Mo", 4.456, 2.359, 18.399], ["Mo", 2.229, 3.834, 18.939], ["Mo", 4.456, 5.327, 19.465], ["Mo", 4.456, 0.132, 19.982], ["Mo", 2.229, 1.621, 20.515], ["Mo", 4.456, 3.099, 21.036], ["Mo", 2.229, 4.587, 21.564], ["Mo", 4.456, 6.069, 22.082], ["Mo", 4.456, 0.867, 22.611]], "upper_crystal": {"fills_the_heights_above_A": 22.873, "vectors_A": [[4.4559, 0.0, 0.0], [2.2279, 6.6838, 0.0], [2.2279, 1.4853, 0.5251]], "atoms_A": [["Mo", 4.456, 5.326, 19.46]]}}, "run_times": ["r²SCAN relaxation between two leads, in our DFT code (63 atoms): 13 s on one H200.", "r²SCAN relaxation of a bicrystal and its third vector, in our DFT code, 2 runs (144 to 145 atoms): 93 to 217 s each on 32 vCPUs (AMD EPYC, Intel Xeon).", "r²SCAN relaxation between two leads, in our DFT code (187 atoms): 868 s on 32 vCPUs (Intel Xeon).", "r²SCAN transmission in our DFT code, 3 runs (95 to 283 atoms): 77 to 799 s each on one H100.", "PBEsol transmission in our DFT code, 3 runs (95 to 283 atoms): 62 to 805 s each on one H100.", "LAK transmission in our DFT code, 3 runs (95 to 283 atoms): 82 to 765 s each on one H100.", "r²SCAN relaxation of a bicrystal and its third vector, in our DFT code, 2 runs (48 to 49 atoms): 35 to 97 s each on 16 vCPUs (AMD EPYC, AMD EPYC 9R45).", "r²SCAN relaxation between two leads, in our DFT code (64 atoms): 15 s on one H100."]}